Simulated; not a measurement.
{"material": "amorphous SiO₂/largely crystalline HfO₂ with an oxide layer of 75% Ba and 25% Eu", "family": "dipole layers between amorphous silica and largely crystalline hafnia", "design": {"dopant": "Eu", "codopant": "Ba", "share": 75}, "added_cations_1e14_per_cm2": {"Ba": 5.44, "Eu": 1.81}, "method": "Learned potentials made this structure. NEP89 quenched the two films, and PET-MAD relaxed them, and then, with every mass set to 25 u, melted the middle of the stack at 5000 K, held it at 3200 K for 4.5 ps, cooled it to 1400 K in 9 ps and then to 100 K, and relaxed it. r²SCAN in VASP at 420 eV (PAW, Γ point, dipole correction) then relaxed it for up to 12 steps, towards 0.12 eV/Å. Atoms tagged 0 stayed where the potentials put them, and those tagged 2 moved as one body. A threshold shift is the vacuum step of a blank, which is the same stack with a layer of HfO₂, less this stack's. The learned potential is poor for open 4f shells, so it melted Y in place of Eu, and only the DFT relaxation tells the two apart. There Eu is trivalent, with its 4f electrons held in the core, so their levels are left out of the gap. Our DFT code has no PAW file of Eu, Gd or Yb with 4f in the core, so VASP calculated these cells. The undoped ones are our DFT code's.", "check_against_measurements": "This method missed its check: for six elements, differences between mean shifts were 0.32 V off, where 0.25 was allowed and predicting no change gives 0.44. That supports a large change's direction, and not its size. The other quantities are unchecked. No measured shift was compared for Ba. No measured shift was compared for Eu.", "limits": "There is no silicon channel, gate metal or fixed charge, and the layer was put at the interface by hand. The potentials have no explicit long-range electrostatics. PET-MAD's energies favour large dipoles more than r²SCAN's do, so it probably exaggerates differences between layers. The slab's free faces can set its gap. The melt's height is fixed by an assumed volume for each oxide, which the added thickness mostly repeats.", "note": "This is one small glass. Its step scatters from glass to glass by 0.6 to 1.2 V, depending on the layer, so only the mean of many is a prediction. A state's shares are of its weight inside VASP's PAW spheres, and another division would give other shares.", "zero_of_the_shifts": "The blank only adds HfO₂ to HfO₂, which should shift nothing, yet its vacuum step lies 0.26 ± 0.05 V from that of the stack with no layer, for an unknown cause. So the zero of these shifts is unsure by about that much, and those from the blank were mostly more negative than the measured ones.", "threshold_shift_of_all_cells_V": {"mean": -1.198, "standard_error": 0.086, "cells": 127, "mean_from_the_stack_with_no_layer": -0.934}, "r2SCAN": {"vacuum_step_hafnia_less_silica_eV": -0.798, "slab_gap_eV": 3.732, "highest_filled_state_shares": {"O": 0.88, "Si": 0.0, "Hf": 0.0, "Ba": 0.1, "Eu": 0.0}, "lowest_empty_state_shares": {"O": 0.27, "Si": 0.04, "Hf": 0.55, "Ba": 0.09, "Eu": 0.05}, "threshold_shift_V": -0.478, "largest_force_left_eV_per_angstrom": 0.14, "dopants": {"Ba": {"effective_coordination_number": 4.6, "oxygen_bond_angstrom": 2.689, "share_of_its_oxygens_on_Si": 0.43, "share_of_its_oxygens_on_Hf": 0.61}, "Eu": {"effective_coordination_number": 5.73, "oxygen_bond_angstrom": 2.305, "share_of_its_oxygens_on_Si": 0.1, "share_of_its_oxygens_on_Hf": 0.9}}, "Si_O_Si_bridges": 44, "oxygens_on_one_Si": 8, "O_O_bonds": 0}, "structure_from_the_learned_potentials": {"cell_angstrom": [10.5, 10.5, 30.0], "elements": "O O O O O O Si O Si Si Si O O O O O Si Si Si O O O O O O Si Si Si O O O Si O O O O Si O O O O Si O O O O Si Si O O Si Si O O Si O O O O O Si Si Si Si O O O Si O O O Si O O Hf O O Hf Hf Hf O O O Hf O O O O Hf O O O Hf O O Hf O O O O Hf O Hf O O Hf O O O O O O Hf Hf Hf O Hf Hf O O O Hf Hf O Hf O O O Hf O Hf O O O O O O O O Hf Hf O O Hf Ba O O O Eu Ba O Ba Ba O O Eu O Ba O Ba O", "tags": "01000110010010111010110110011101111010000110111101110000110000011010101022221112112112212212212122211122122221112211111112221112121121212122221111111111111111111", "positions_angstrom": [[2.609, 7.785, 8.434], [7.03, 3.773, 15.926], [5.663, 5.964, 8.651], [4.306, 8.141, 6.486], [8.296, 1.01, 6.323], [6.622, 7.582, 12.21], [9.51, 5.563, 13.221], [8.242, 5.737, 7.646], [5.286, 4.387, 8.585], [0.451, 3.054, 12.389], [10.488, 8.053, 6.6], [6.395, 3.799, 7.576], [4.359, 2.977, 12.054], [2.153, 3.563, 5.866], [5.518, 3.732, 10.013], [1.04, 9.721, 9.776], [3.14, 4.099, 11.714], [8.825, 5.439, 6.16], [1.251, 8.182, 9.294], [3.838, 4.085, 7.923], [4.796, 1.102, 10.306], [3.657, 5.497, 12.218], [0.274, 1.742, 6.156], [7.374, 6.303, 17.124], [7.905, 0.154, 12.924], [6.728, 1.001, 6.653], [0.624, 3.317, 6.4], [0.956, 0.192, 13.834], [7.805, 7.027, 9.853], [0.406, 1.513, 12.937], [6.477, 1.127, 8.281], [5.794, 0.198, 9.394], [0.276, 6.638, 13.086], [6.95, 10.148, 10.399], [6.971, 2.065, 11.412], [6.797, 8.0, 7.67], [1.116, 3.301, 9.542], [1.538, 8.068, 6.082], [9.853, 0.628, 8.35], [2.889, 5.972, 6.411], [6.051, 10.086, 6.229], [0.305, 7.988, 12.094], [1.278, 1.689, 9.637], [4.785, 4.361, 5.506], [0.97, 9.286, 12.85], [2.481, 3.973, 10.181], [5.446, 2.439, 10.98], [0.117, 0.55, 9.729], [9.567, 6.902, 5.862], [0.066, 3.475, 10.831], [7.868, 0.603, 11.432], [7.96, 7.26, 11.435], [9.976, 4.324, 5.83], [4.895, 9.647, 8.551], [7.15, 6.618, 8.463], [6.222, 2.207, 5.669], [2.533, 0.452, 14.218], [1.175, 7.482, 10.779], [7.487, 4.775, 5.397], [0.604, 3.731, 7.954], [3.409, 4.463, 6.389], [5.507, 8.925, 7.232], [6.265, 3.812, 5.955], [3.826, 0.886, 15.256], [0.016, 10.464, 15.105], [0.049, 7.833, 8.252], [9.951, 3.989, 13.279], [2.859, 7.511, 6.851], [1.936, 3.607, 12.725], [9.984, 9.557, 6.251], [9.396, 0.731, 10.79], [9.77, 0.587, 6.743], [8.782, 3.54, 22.589], [1.79, 8.791, 22.596], [7.033, 10.204, 23.074], [3.533, 1.145, 24.603], [10.385, 2.29, 20.183], [3.408, 0.602, 18.741], [1.821, 3.139, 20.405], [5.284, 2.292, 24.177], [1.656, 7.027, 19.174], [5.309, 4.566, 19.022], [3.538, 8.836, 24.554], [10.297, 2.441, 17.998], [8.71, 5.839, 14.572], [1.786, 6.069, 22.786], [7.036, 6.395, 24.598], [0.033, 9.454, 20.842], [7.034, 4.954, 23.073], [1.785, 3.541, 22.592], [5.407, 1.961, 18.505], [5.288, 3.538, 22.59], [3.534, 10.204, 23.078], [6.915, 7.575, 20.77], [8.784, 8.789, 22.592], [8.647, 4.982, 16.385], [0.036, 6.395, 24.601], [5.283, 0.817, 22.789], [7.035, 1.146, 24.599], [8.672, 1.335, 17.927], [0.137, 5.756, 18.967], [3.519, 0.319, 16.764], [8.784, 2.292, 24.174], [3.536, 3.587, 24.548], [3.687, 5.375, 17.168], [1.787, 7.54, 24.178], [1.785, 0.819, 22.788], [0.034, 1.147, 24.601], [3.537, 6.393, 24.599], [3.559, 2.079, 20.341], [10.339, 6.127, 17.036], [5.286, 9.926, 18.878], [0.035, 10.206, 23.077], [3.535, 4.954, 23.073], [8.625, 8.693, 20.482], [5.102, 7.198, 18.855], [5.309, 3.187, 20.418], [3.533, 5.872, 19.146], [7.094, 4.652, 20.959], [2.092, 9.599, 18.736], [3.49, 4.592, 20.857], [5.286, 7.541, 24.174], [1.785, 2.292, 24.176], [0.034, 8.837, 24.552], [5.183, 8.57, 20.449], [3.518, 9.97, 20.898], [9.055, 4.203, 18.65], [8.785, 0.816, 22.786], [1.943, 8.651, 20.47], [5.283, 8.789, 22.59], [7.019, 0.597, 19.072], [7.046, 10.119, 20.92], [5.286, 6.066, 22.784], [7.178, 2.177, 20.382], [7.032, 8.838, 24.549], [9.994, 3.32, 16.287], [7.035, 3.588, 24.55], [3.551, 7.378, 20.755], [0.032, 3.588, 24.548], [0.035, 4.956, 23.074], [8.786, 7.541, 24.177], [8.786, 6.068, 22.787], [8.169, 9.428, 18.667], [8.784, 3.442, 20.582], [8.18, 1.487, 14.958], [9.215, 7.004, 19.595], [1.708, 1.812, 18.481], [8.488, 5.776, 11.988], [5.115, 3.6, 16.952], [5.441, 8.281, 16.503], [4.388, 7.136, 14.562], [5.927, 5.404, 13.456], [10.462, 8.982, 17.261], [4.038, 2.5, 15.396], [10.48, 4.767, 20.947], [7.025, 6.088, 19.222], [1.678, 4.382, 18.882], [2.397, 5.584, 14.955], [5.091, 0.037, 14.708], [4.486, 8.912, 12.784], [9.262, 8.245, 11.669]]}, "structure_after_r2SCAN": {"cell_angstrom": [10.5, 10.5, 30.0], "elements": "O O O O O O Si O Si Si Si O O O O O Si Si Si O O O O O O Si Si Si O O O Si O O O O Si O O O O Si O O O O Si Si O O Si Si O O Si O O O O O Si Si Si Si O O O Si O O O Si O O Hf O O Hf Hf Hf O O O Hf O O O O Hf O O O Hf O O Hf O O O O Hf O Hf O O Hf O O O O O O Hf Hf Hf O Hf Hf O O O Hf Hf O Hf O O O Hf O Hf O O O O O O O O Hf Hf O O Hf Ba O O O Eu Ba O Ba Ba O O Eu O Ba O Ba O", "tags": "01000110010010111010110110011101111010000110111101110000110000011010101022221112112112212212212122211122122221112211111112221112121121212122221111111111111111111", "positions_angstrom": [[2.609, 7.785, 8.434], [6.883, 3.671, 15.547], [5.663, 5.964, 8.651], [4.306, 8.141, 6.486], [8.296, 1.01, 6.323], [6.648, 7.639, 12.164], [9.46, 5.624, 13.206], [8.242, 5.737, 7.646], [5.286, 4.387, 8.585], [0.39, 3.076, 12.372], [10.488, 8.053, 6.6], [6.395, 3.799, 7.576], [4.364, 2.935, 12.042], [2.153, 3.563, 5.866], [5.527, 3.723, 10.005], [1.05, 9.715, 9.761], [3.122, 4.022, 11.7], [8.825, 5.439, 6.16], [1.249, 8.169, 9.302], [3.838, 4.085, 7.923], [4.797, 1.098, 10.3], [3.592, 5.429, 12.217], [0.274, 1.742, 6.156], [6.71, 5.933, 16.879], [7.678, 0.05, 12.885], [6.728, 1.001, 6.653], [0.624, 3.317, 6.4], [0.881, 0.245, 13.786], [7.823, 7.056, 9.82], [0.253, 1.546, 12.916], [6.477, 1.127, 8.281], [5.785, 0.197, 9.381], [0.212, 6.729, 13.117], [6.932, 10.107, 10.357], [6.996, 2.036, 11.358], [6.797, 8.0, 7.67], [1.086, 3.29, 9.545], [1.538, 8.068, 6.082], [9.853, 0.628, 8.35], [2.889, 5.972, 6.411], [6.051, 10.086, 6.229], [0.285, 8.042, 12.079], [1.243, 1.678, 9.666], [4.785, 4.361, 5.506], [0.928, 9.36, 12.792], [2.474, 3.922, 10.165], [5.464, 2.434, 10.974], [0.099, 0.524, 9.739], [9.567, 6.902, 5.862], [0.02, 3.494, 10.807], [7.837, 0.545, 11.408], [7.981, 7.304, 11.393], [9.976, 4.324, 5.83], [4.895, 9.647, 8.551], [7.15, 6.618, 8.463], [6.222, 2.207, 5.669], [2.457, 0.579, 14.106], [1.149, 7.474, 10.781], [7.487, 4.775, 5.397], [0.604, 3.731, 7.954], [3.409, 4.463, 6.389], [5.507, 8.925, 7.232], [6.265, 3.812, 5.955], [3.65, 1.116, 15.204], [-0.057, 10.464, 15.047], [0.049, 7.833, 8.252], [9.979, 4.086, 13.266], [2.859, 7.511, 6.851], [1.917, 3.504, 12.681], [9.984, 9.557, 6.251], [9.368, 0.653, 10.802], [9.77, 0.587, 6.743], [8.38, 3.599, 22.426], [1.387, 8.85, 22.432], [6.63, 10.263, 22.911], [3.13, 1.204, 24.44], [10.039, 2.378, 20.112], [3.072, 0.668, 18.621], [1.497, 3.188, 20.287], [4.882, 2.351, 24.014], [1.262, 7.062, 19.074], [4.873, 4.677, 18.955], [3.135, 8.895, 24.391], [10.028, 2.532, 17.94], [8.57, 5.88, 14.5], [1.383, 6.128, 22.623], [6.633, 6.454, 24.435], [-0.344, 9.528, 20.658], [6.632, 5.013, 22.909], [1.382, 3.6, 22.428], [5.157, 2.116, 18.365], [4.885, 3.597, 22.427], [3.131, 10.263, 22.914], [6.542, 7.687, 20.654], [8.382, 8.848, 22.429], [8.356, 4.93, 16.259], [-0.367, 6.454, 24.437], [4.88, 0.876, 22.625], [6.632, 1.205, 24.435], [8.39, 1.42, 17.889], [-0.26, 5.812, 18.874], [3.246, 0.481, 16.658], [8.381, 2.351, 24.01], [3.133, 3.646, 24.385], [3.331, 5.613, 17.063], [1.384, 7.599, 24.015], [1.382, 0.878, 22.624], [-0.369, 1.206, 24.438], [3.134, 6.452, 24.436], [3.24, 2.153, 20.178], [9.823, 6.249, 16.986], [4.927, 10.052, 18.776], [-0.368, 10.264, 22.913], [3.132, 5.013, 22.909], [8.242, 8.786, 20.328], [4.746, 7.309, 18.755], [4.98, 3.243, 20.273], [3.182, 5.994, 19.024], [6.698, 4.684, 20.816], [1.836, 9.601, 18.571], [3.015, 4.668, 20.706], [4.883, 7.6, 24.011], [1.382, 2.35, 24.013], [-0.369, 8.896, 24.388], [4.819, 8.671, 20.318], [3.122, 10.041, 20.767], [8.659, 4.267, 18.52], [8.382, 0.875, 22.623], [1.574, 8.71, 20.323], [4.88, 8.848, 22.426], [6.67, 0.696, 18.932], [6.682, 10.207, 20.763], [4.883, 6.125, 22.62], [6.828, 2.232, 20.278], [6.63, 8.896, 24.385], [9.696, 3.341, 16.2], [6.632, 3.647, 24.387], [3.182, 7.467, 20.609], [-0.371, 3.647, 24.384], [-0.368, 5.015, 22.91], [8.383, 7.6, 24.014], [8.383, 6.127, 22.623], [7.74, 9.466, 18.484], [8.417, 3.49, 20.444], [7.982, 1.427, 14.957], [8.842, 7.106, 19.474], [1.353, 1.795, 18.425], [8.519, 5.822, 11.914], [4.998, 3.879, 16.79], [5.034, 8.386, 16.458], [4.321, 7.319, 14.38], [5.882, 5.553, 13.419], [10.152, 9.027, 17.178], [3.729, 2.744, 15.338], [10.036, 4.872, 20.81], [6.693, 6.152, 19.093], [1.159, 4.339, 18.706], [2.369, 5.647, 14.666], [5.035, 0.374, 14.768], [4.814, 9.305, 12.759], [9.258, 8.312, 11.612]]}, "run_times": ["melt and quench of 2 cells with the learned potential PET-MAD, 64 runs (161 atoms): 1,944 to 5,264 s each on 4 vCPUs (AMD EPYC, Intel Xeon).", "r²SCAN relaxation in VASP, 128 runs (161 atoms): 1,142 to 6,429 s each on 16 vCPUs (AMD EPYC, Intel Xeon).", "HSE06 single point in VASP, 4 runs (161 atoms): 1,401 to 2,580 s each on 16 vCPUs (AMD EPYC)."]}